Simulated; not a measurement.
{"formula": "CoSe2", "space_group": "Pa-3", "property": "relaxed structure and ground state", "method": {"name": "rVV10", "program": "VASP 6.6.1", "in_general": "The crystal is relaxed with density functional theory in VASP, a plane-wave PAW code, using rVV10, a nonlocal van der Waals functional, with spin. DFT starts from a learned potential's guess (PET-MAD or PET-OMat) where that lies near the starting structure, and from the starting structure too where the guess goes far. A few collinear magnetic orders are tried wherever a moment survives, and the relaxation keeps the starting symmetry unless such an order lowers it. All this is at 0 K, for perfectly ordered crystals, without zero-point energy, spin–orbit coupling or a Hubbard U. VASP gives the energies, forces and stresses, and our own optimiser moves the atoms and the cell, with the stress corrected for the finite cutoff.", "caveats": ["This functional's exchange is a GGA's, which makes a magnetic insulator's gap far too narrow, or closes it. In our test rev-vdW-DF2 gave NiCl₂ 1.0 eV, where HSE06 gave 4.2.", "The ground state's runs didn't search the filling of the open d or f shell, so a state of lower energy, perhaps with a gap, may have been missed."]}, "notes": ["This functional's exchange is a GGA's, which makes a magnetic insulator's gap far too narrow, or closes it. In our test rev-vdW-DF2 gave NiCl₂ 1.0 eV, where HSE06 gave 4.2."], "structure": {"cell": {"a": 5.95}, "sites": [["Co", "4a", 0, 0, 0], ["Se", "8c", 0.3757, 0.3757, 0.3757]], "relaxed_in": "rVV10", "starting_structure": "a measured one from the Crystallography Open Database", "before_relaxation": {"space_group": "Pa-3", "cell": {"a": 5.859}, "sites": [["Co", "4a", 0, 0, 0], ["Se", "8c", 0.3795, 0.3795, 0.3795]]}}, "values": {"volume_Å3_per_atom": 17.55, "density_g_per_cm3": 6.84, "formation_energy_eV_per_atom": -0.234, "band_gap_eV": 0.0, "magnetic_order": "ferromagnetic", "net_spin_moment_μB_per_formula_unit": 0.95, "largest_atomic_spin_moment_μB": 0.9}, "measured": ["Measured at an unlisted temperature: a = 5.859 Å (Acta Chemica Scandinavica, 1969; COD 9012536). The relaxed volume is 4.7% larger. In the measured cell, the relaxed fractional coordinates put every atom within 0.04 Å of its measured place."], "notes_on_the_results": {"notes": ["Relaxed CoSe₂: space group Pa-3, 12 atoms in the primitive cell, 17.55 Å³ per atom, 6.84 g/cm³", "Neighbours: Co has 6 Se at 2.47 Å [CoSe₆ octahedron, angles 85 to 95°]. Se has 3 Co at 2.47 Å and 1 Se at 2.56 Å.", "Formation energy: −0.234 eV per atom, from ferromagnetic hcp Co (space group P6_3/mmc) and trigonal Se (space group P3_121).", "Magnetism: ferromagnetic, with a net moment of 0.95 μB per formula unit (μ₀M = 0.211 T). The moments within atomic spheres, whose radii are about 0.4 of each atom's shortest bond and so grow with it, are Co 0.90 μB.", "This is the lowest state found from 13 collinear starts. On the structure relaxed from parallel spins, rougher runs with fewer k-points give the states these energies in meV per Co, by the share of Co–Co pairs that are opposed: parallel, 0; 1/3 at 4.23 Å and 1/3 at 5.98 Å (0.7 μB on Co), +17.8; 1/4 at 4.23 Å and half at 5.98 Å (0.7 μB on Co), +18.9; half at 4.23 Å and 2/3 at 5.98 Å (0.6 μB on Co), +30. With each relaxed and with the full k-points, the best other state, which has no moments, lies 27 meV per Co higher. The list leaves out further states, from +33 up.", "Band gap (rVV10): none, so it is a metal. The density of states at the Fermi level, averaged over about 0.1 eV, is 0.35 per eV per atom. Its spin polarisation is 57%, in favour of the majority spin."]}, "run_times": {"this_calculation": ["VASP, rVV10 single point, 11 runs (12 atoms): from 31 s (3×3×3 k-mesh, spin-polarised, light settings) to 2.4 min (108 k-points, spin-polarised, light settings) on 16 vCPUs, summing to 17 min.", "VASP, rVV10 single point, 9 runs (spin-polarised): from 4.8 min (24 atoms, 54 k-points, light settings) to 12 min (24 atoms, 128 k-points) on 32 vCPUs, summing to 66 min.", "The learned potential PET-OMat, finite-difference Hessian to precondition DFT's relaxation, 10 runs: from 7 s to 13 s (both of those: 12 atoms) on 4 vCPUs, summing to 94 s.", "VASP, rVV10 relaxation, 7 runs (12 atoms): from 2.0 min (5×5×5 k-mesh, 3 steps) to 25 min (5×5×5 k-mesh, spin-polarised, 9 steps) on 16 vCPUs, summing to 67 min.", "VASP, rVV10 relaxation, 3 runs (24 atoms, spin-polarised): from 14 min (48 k-points, 5 steps) to 43 min (128 k-points, 3 steps) on 32 vCPUs (AMD EPYC), summing to 75 min.", "VASP, rVV10 single point with band energies (12 atoms, 256 k-points, bands at 48 k-points, spin-polarised): 3.3 min on 16 vCPUs (AMD EPYC).", "Together these used 98 vCPU-hours."]}}